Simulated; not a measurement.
{"formula": "Rb3Y3HfS8", "space_group": "R-3m", "property": "refractive index and optical absorption", "method": {"name": "r²SCAN+rVV10 by independent particles, moved to HSE06's gap, without excitons, local fields, phonons or spin–orbit coupling", "program": "dft", "known_error": "In our tests on 54 crystals with direct gaps over 1.2 eV, it missed the refractive index measured below the gap by 3% on average, while Abbe numbers were about a quarter too high, and absorption near the edge was often only half the measured."}, "notes": ["The onsets share the error of HSE06's gap. In our tests on 150 semiconductors to which it gave 1 to 4 eV, HSE06 missed the measured gap by 0.3 eV on average, and was up to about 1 eV too narrow in ionic ones.", "The remaining notes are on the crystal's structure and ground state.", "The gap in r²SCAN+rVV10 is typically 20 to 30% too narrow, by our tests."], "values": {"refractive_index_at_long_wavelengths": 2.17, "electronic_permittivity": 4.72, "refractive_index_at_589_nm": 2.29, "refractive_index_at_589_nm_by_polarisation": {"across c": 2.34, "along c": 2.18}, "birefringence_at_long_wavelengths": 0.123, "birefringence_at_589_nm": 0.16, "abbe_number": 13, "onset_of_direct_absorption_at_1_per_μm_eV": 3.43, "onset_above_band_gap_eV": 0.53, "onset_of_direct_absorption_at_10_per_μm_eV": 3.82, "direct_absorption_at_589_nm_per_μm": 0, "efficiency_of_an_ideal_solar_cell_0.5_μm_thick_by_direct_absorption_percent": 1.8}, "structure": {"cell": {"a": 7.887, "c": 23.224}, "sites": [["Rb", "9d", 0.5, 0, 0.5], ["Y", "9e", 0.5, 0, 0], ["Hf", "3a", 0, 0, 0], ["S", "6c", 0, 0, 0.269], ["S", "18h", 0.1572, 0.8428, 0.0618]], "relaxed_in": "r²SCAN+rVV10", "starting_structure": "a calculated one from the Alexandria database"}, "ground_state": {"method": "r²SCAN+rVV10", "program": "dft", "energy_above_hull_meV_per_atom": 3, "magnetic_order": "none"}, "notes_on_the_results": {"notes": ["Every transition is moved up by 0.59 eV, which makes the least direct gap 2.90 eV, as in HSE06. That is also its band gap.", "The transition across r²SCAN+rVV10's least direct gap, at Γ, is weak: its Kane energy 2|p|²/m is 0.02 eV, as a mean over polarisations (0.04 across c and 0.00 along c). That is summed over the 2 transitions within about 0.03 eV of the lowest. The first transition at that point whose mean Kane energy is 1 eV or more lies 0.76 eV higher.", "Direct absorption that is under 1 per μm, but can still matter in a thick piece, begins at the least direct gap of 2.90 eV.", "Some polarisation reaches 1 per μm at 3.36 eV, and at 3.74 eV all of them do, a spread of 0.38 eV. By axis, it is first reached at 3.36 eV across c and 3.74 eV along c.", "Up to 10 eV, the mean ε₂, smoothed by 0.1 eV, has peaks of 7.3 at 4.3 eV, 7.3 at 7.1 eV and 6.7 at 7.7 eV.", "Sunlight (AM1.5G) offers 2.5 mA/cm² above the band gap of 2.90 eV, of which a film 500 nm thick on a mirror, with no reflection at its front, absorbs 0.8. With only the radiative loss of a perfect absorber with that gap, a film's efficiency would be 1.8%."]}, "run_times": {"this_property": ["HSE06 single point with band energies (15 atoms, 25 k-points, bands at 3 k-points): 18 s on 16 vCPUs (AMD EPYC).", "r²SCAN+rVV10 single point with independent-particle optics (15 atoms, 50 k-points, 162 bands, k·p interpolation between the k-points): 95 s on 4 vCPUs (Intel Xeon).", "r²SCAN+rVV10 single point with independent-particle optics (15 atoms, 50 k-points, 1 k-point for the optics, 48 empty bands): 52 s on 4 vCPUs (Intel Xeon).", "Together these used 15 vCPU-minutes."]}}